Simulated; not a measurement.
{"formula": "SnS2", "space_group": "P6_3mc", "property": "piezoelectric response", "method": {"name": "r²SCAN+rVV10, from the Berry phases and stresses of strained cells, the Born charges and the vibrations at Γ, at 0 K, with the response to a field in r²SCAN", "program": "dft", "known_error": "In our tests of r²SCAN on three crystals like wurtzite, d₃₃ was 2 to 20% from the measured one, and a soft crystal's coefficients, or those whose electrons' and atoms' parts largely cancel, can be much further off."}, "notes": ["The coefficients are the independent ones of one domain, in Voigt's notation, with x along a and y in the plane of a and b. e is for a held strain, and d for a free crystal.", "The values leave out spin–orbit coupling.", "The remaining notes are on the crystal's structure and ground state.", "The gap in r²SCAN+rVV10 is typically 20 to 30% too narrow, by our tests."], "caution": "Some of these results are doubtful; see the notes after them.", "structure": {"cell": {"a": 3.661, "c": 11.942}, "sites": [["Sn", "2b", "1/3", "2/3", 0], ["S", "2a", 0, 0, 0.1227], ["S", "2b", "1/3", "2/3", 0.3774]], "relaxed_in": "r²SCAN+rVV10", "starting_structure": "a calculated one from the Materials Project"}, "values": {"largest_longitudinal_e_C_per_m2": 0.05, "largest_longitudinal_d_pC_per_N": 2.5, "largest_shear_d_pC_per_N": 6.0, "size_of_hydrostatic_d_pC_per_N": 0.7, "largest_longitudinal_g_mV_m_per_N": 25.3, "largest_thickness_coupling_k2_percent": 0.1, "largest_shear_thickness_coupling_k2_percent": 0.2, "largest_clamped_film_e31f_C_per_m2": 0.05, "largest_harvesting_figure_GPa": 0.0, "e_C_per_m2": {"e15": 0.06, "e31": 0.0, "e33": 0.02}, "d_pC_per_N": {"d15": 6.0, "d31": -0.1, "d33": 0.9}, "elastic_constants_GPa": {"C11": 135, "C12": 35.8, "C13": 11.0, "C33": 28.5, "C44": 9.6}}, "ground_state": {"method": "r²SCAN+rVV10", "program": "dft", "energy_above_hull_meV_per_atom": 0, "magnetic_order": "none"}, "notes_on_the_results": {"notes": ["The longitudinal e is largest in size along any direction 49° from c, at +0.05 C/m². Of that, +0.02 comes from the electrons with the atoms held, and +0.03 from the atoms' shifts.", "A plate's most nearly longitudinal thickness vibration has a coupling k² of up to 0.1%, with the plate's normal along any direction 19° from c. Along it, the static permittivity with the cell held is 6.7, and the stiffness against stretching is 30 GPa. A shear thickness vibration's k² is up to 0.2%, with the normal along any direction normal to c.", "In a film that its substrate holds in the plane, the transverse coefficient e₃₁,f, which is the charge on its faces for a stretch in the plane, is up to 0.05 C/m² in size, with the film's normal along any direction 48° from c. The harvesting figure e₃₁,f²/ε is under 0.1 GPa.", "In size, the largest longitudinal d is 2.5 pC/N, along any direction 51° from c. The largest voltage coefficient g of a plate with electrodes on its faces, which is d over the free crystal's permittivity, both along its normal, is 25.3 mV m/N, along any direction 35° from c. The largest shear coefficient of any cut is 6.0 pC/N in size, with the field along any direction normal to c, and the shear in a plane that contains the field. The hydrostatic coefficient, which is the polarisation that an equal pressure on all sides gives, is 0.7 pC/N in size. For a field along the polar axis, in whichever sense gives the larger result, the least of the three principal strain coefficients is −0.1 pC/N. That is no further from zero than its error of 0.8 pC/N, so its sign isn't settled.", "No total e here reaches 0.1 C/m², and two programs' values can differ by 0.02 C/m², so e and the figures that follow from it are rough."]}, "run_times": {"this_property": ["r²SCAN+rVV10 finite-difference Γ-point phonons with their ground state (6 atoms, 192 k-points): 71 s on 16 vCPUs (Intel Xeon).", "r²SCAN DFPT permittivity and Born charges with their ground state (6 atoms, 192 k-points, 256-point k-mesh for the field's response in a reduced basis): 2.5 min on 4 vCPUs (AMD EPYC).", "r²SCAN+rVV10 single point with Berry-phase polarisation, 5 runs (6 atoms, 243 k-points): 13 to 48 s each on 4 vCPUs (AMD EPYC), summing to 2.3 min.", "Together these used 38 vCPU-minutes."]}}